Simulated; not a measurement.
{"formula": "LaC2", "space_group": "C2/c", "property": "electric field gradients and quadrupole couplings", "method": {"name": "r²SCAN", "program": "dft", "known_error": "In our tests on 74 crystals, 83 quadrupole couplings of various elements lay typically 10% from the measured ones, and within 25% four times in five, though small ones can be far off."}, "notes": ["The gradients are for atoms at rest. Vzz is the tensor's principal value of largest size. A coupling is the size of eQVzz/h, for the isotope's tabulated quadrupole moment Q (Stone, IAEA, INDC(NDS)-0833, 2021)."], "caution": "Some of these results are doubtful; see the notes after them.", "structure": {"cell": {"a": 6.865, "b": 4.402, "c": 7.116, "beta": 105.36}, "sites": [["La", "4e", 0, 0.1972, 0.25], ["C", "8f", 0.2055, 0.3636, 0.9501]], "relaxed_in": "r²SCAN", "starting_structure": "a calculated one from the Alexandria database"}, "values": {"sites": {"La": {"Vzz_1e21_V_per_m2": 6.09, "asymmetry": 0.45, "Vzz_axis": "at 79° to its shortest bond (to C)", "isotope": "139La", "quadrupole_coupling_size_MHz": 30.3, "highest_NQR_line_MHz": 6.36}, "C": {"Vzz_1e21_V_per_m2": -5.97, "asymmetry": 0.06}}}, "ground_state": {"method": "r²SCAN", "program": "dft", "energy_above_hull_meV_per_atom": 0, "magnetic_order": "none"}, "notes_on_the_results": {"notes": ["At C, a coarser mesh of k-points may change the gradient by up to a quarter, or by 0.04 × 10²¹ V/m² where it is small."]}, "run_times": {"this_property": ["r²SCAN single point with electric field gradients, 2 runs (6 atoms): 8 s (1,944 k-points) and 17 s (4,000 k-points) on 16 vCPUs (AMD EPYC)."]}}